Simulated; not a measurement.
{"series": "Selective deposition: TiCl₄ [titanium tetrachloride], after each inhibitor, on two surfaces. The first is bare TiN(100), and the second is amorphous TiO₂ with 4.1 OH per nm²", "what_changes": "the inhibitor", "about": "These values are gathered from the members' own records, and the series may have further members that aren't given here. A pair of members is compared in the methods that have both. The methods disagree on it if two put it in opposite orders, each by more than any stated margin, and it's otherwise too close to tell if one is within that margin. Signs are counted likewise. A percentage is null where the mean size is within the margin. Agreement between methods doesn't show that they're right.", "quantities": [{"quantity": "the inhibitor's binding energy on the first clean surface less that on the second, in eV, which is negative where the first binds it more strongly", "methods_and_checks": ["Plane-wave PAW DFT, on periodic slabs. Learned potentials quenched any glass and proposed the poses and paths, and r²SCAN+rVV10 refined the lowest, so it gives the structures, bond lengths and charges. The other functionals' energies are single points on those structures, with hybrids only where the slab has a gap. A lower pose or path may exist, and only a few sorts of first reaction were searched. This method's transition states missed our check against measurements: r²SCAN+rVV10 put 18 of 19, mostly of small molecules on silicon and metals, lower against the gas than experiments do, and was off by 0.38 eV on average (76% of their mean size, or 3.7 decades in a rate at 250 °C), and rev-vdW-DF2 by 0.30 eV (59%). A second check judged r²SCAN+rVV10's mean errors by pass marks that we fixed beforehand. Its measurements are mostly of small molecules, and its desorptions mostly of weakly bound ones, near 200 K. The 55 free-energy barriers to desorption from metals were 22% off, mostly too high, which passes, but is no better than guessing one value for all (rev-vdW-DF2 was 30% off, mostly too low, and misses). Without Au and Ag r²SCAN+rVV10's error is 32%, which would miss. The 31 on bare oxides and graphite were 18% off, which passes (rev-vdW-DF2 was 29% off, and misses). The 20 prefactors of desorption were 1.5 decades off, mostly too high, which only just passes, but is no better than guessing one value for all. The 16 free-energy barriers to a first reaction on metals were 26% off, mostly too low, which misses (rev-vdW-DF2 was 26% off, mostly too low, and misses). The 14 free-energy barriers to a layer's decomposition on metals were 51% off, mostly too high, which misses, and is no better than guessing one value for all (rev-vdW-DF2 was 50% off, and misses). The worst was four times too high, in a perfect layer that left its fragments no free site, and 3 more layers gave no value. The 10 chances that a precursor reacts at a collision were 4.2 decades off, too high in 8, which misses, and is no better than guessing one value for all (rev-vdW-DF2 was 4.0 decades off, too high in 8, and misses). About half of those references are our estimates from the dose that saturates a face, whereas the calculation is for its best site. The 12 chances that H₂ or CH₄ reacts at a collision with a metal were 1.6 decades off, too high in 12, which passes (rev-vdW-DF2 was 1.0 decades off, too high in 10, and passes). The 43 full layers' densities were 27% off, which misses. On metals the outcome was right for 42 of 43 molecules that react on heating, and 18 of 27 that leave whole, which misses. Another 5 of its slowest cases hadn't ended. No rate was checked for a precursor of Mo, Ru or Hf, on a native oxide, or for any precursor on a layer. These are calculated steps on ideal slabs, and no forecast of whether or where a film grows, even where the methods agree. A rule that we built on such steps called 22 of 50 published cases of selective deposition rightly (44%), where always saying “no selectivity” gets 25."], "members": [{"member": "AcOH [acetic acid]", "note": "Its binding on TiN(100) has these doubts. The program warned of the electronic state or energy of the bound molecule (density in vacuum).", "r²SCAN+rVV10": 0.14, "rev-vdW-DF2": 0.13, "optB88-vdW": 0.17}, {"member": "BuSH [butanethiol]", "r²SCAN+rVV10": 0.05, "rev-vdW-DF2": 0.05, "optB88-vdW": 0.16}, {"member": "Hacac [acetylacetone (enol)]", "r²SCAN+rVV10": -0.95, "rev-vdW-DF2": -0.74, "optB88-vdW": -0.76}, {"member": "SiMe₂(NMe₂)₂ [bis(dimethylamino)dimethylsilane]", "r²SCAN+rVV10": -0.05, "rev-vdW-DF2": -0.02, "optB88-vdW": 0.02}, {"member": "SiMe₃(NMe₂) [(dimethylamino)trimethylsilane]", "r²SCAN+rVV10": 0.01, "rev-vdW-DF2": 0.01, "optB88-vdW": 0.11}, {"member": "aniline", "r²SCAN+rVV10": -0.05, "rev-vdW-DF2": -0.04, "optB88-vdW": 0.05}], "agreement": {"margin": 0.05, "all methods": {"on_each_member's_sign": {"agree": 2, "disagree": 0, "too_close_to_tell": 4}, "on_each_pair's_order": {"agree": 10, "disagree": 0, "too_close_to_tell": 5}}, "rev-vdW-DF2 against r²SCAN+rVV10": {"on_each_member's_sign": {"agree": 2, "disagree": 0, "too_close_to_tell": 4}, "on_each_pair's_order": {"agree": 11, "disagree": 0, "too_close_to_tell": 4}, "mean_difference": 0.04, "mean_absolute_difference_as_percent_of_the_mean_size": 20.8, "mean_absolute_difference_in_changes_between_members_as_percent_of_their_mean_size": 20.7}, "optB88-vdW against r²SCAN+rVV10": {"on_each_member's_sign": {"agree": 2, "disagree": 0, "too_close_to_tell": 4}, "on_each_pair's_order": {"agree": 12, "disagree": 0, "too_close_to_tell": 3}, "mean_difference": 0.1, "mean_absolute_difference_as_percent_of_the_mean_size": 48.0, "mean_absolute_difference_in_changes_between_members_as_percent_of_their_mean_size": 15.8}}}]}